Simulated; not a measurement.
{"formula": "In2S3", "space_group": "P2_1/m", "property": "orbital make-up of the electronic states", "method": {"name": "r²SCAN, with Löwdin's projections of the states", "program": "our DFT code", "known_error": "In our tests on 61 crystals, our DFT code and VASP agreed within 0.05 eV on a centre and 1 point on a share nine times in ten, but another choice of orbitals often changes a share by 10 to 60% of itself, and typically moves a centre by 0.1 eV, or by 0.3 for an early metal's d and 0.7 for a metal's p."}, "notes": ["Our DFT code projects the states on free atoms' orbitals, made orthogonal by Löwdin's method, and our own script averages over energy, so counts and shares are approximate.", "A shell's centre is the mean energy of the middle 80% of its filled states, over all its element's atoms, and its marks are the means around their 10% and 90% points. Its count includes its share of the bonds, so a formally empty shell has one too.", "Energies are from the valence-band top, and states are counted down to −17 eV. A shell may have gaps between its marks, so its centre is a mean and needn't be a level. Weight in a distant band can pull a mark far out, and the centre too.", "The shares of the highest filled and the lowest empty state are means over any states that are degenerate with them. Those within 0.3 eV can differ, since a flatter band nearby can outweigh that state.", "The rest of the states lies in shells that aren't named, such as most elements' outer s, or in no orbital, as between the atoms.", "These states are calculated without spin–orbit coupling, which would split In 5p.", "The remaining notes are on the crystal's structure and ground state.", "The gap in r²SCAN is typically 20 to 30% too narrow, by our tests."], "caution": "The crystal's structure or ground state is in some doubt; see the notes after the results.", "values": {"filled_shells": {"In 5s": {"electrons_per_atom": 0.9, "centre_eV": -5.68, "lower_mark_eV": -12.4, "upper_mark_eV": -3.2}, "In 5p": {"electrons_per_atom": 1.5, "centre_eV": null, "lower_mark_eV": null, "upper_mark_eV": -1.4}, "S 3p": {"electrons_per_atom": 4.6, "centre_eV": -1.97, "lower_mark_eV": -4.7, "upper_mark_eV": -0.3}}, "shares_within_0.3_eV_of_the_valence_band_top_percent": {"S 3p": 96, "In 5p": 2, "the rest": 2}, "shares_within_0.3_eV_of_the_conduction_band_bottom_percent": {"In 5s": 50, "S 3p": 27, "In 5p": 4, "the rest": 19}, "shares_of_the_highest_filled_state_percent": {"S 3p": 97, "In 5p": 1, "the rest": 2}, "shares_of_the_lowest_empty_state_percent": {"In 5s": 55, "S 3p": 23, "In 5p": 2, "the rest": 20}}, "structure": {"cell": {"a": 6.588, "b": 3.945, "c": 11.343, "beta": 120.45}, "sites": [["In", "2e", 0.2231, 0.25, 0.121], ["In", "2e", 0.2068, 0.25, 0.4838], ["S", "2e", 0.4656, 0.25, 0.3665], ["S", "2e", 0.7715, 0.25, 0.013], ["S", "2e", 1.0566, 0.25, 0.6538]], "relaxed_in": "r²SCAN", "starting_structure": "a calculated one from the Open Quantum Materials Database"}, "ground_state": {"method": "r²SCAN", "program": "our DFT code", "energy_above_hull_meV_per_atom": 35, "magnetic_order": "none"}, "notes_on_the_results": {"notes": ["Part of In 5p lies far down, among the s bands, which pull its lower mark down to −12.5 eV, and can pull its centre too, which comes out at −5.48 eV, so neither is given as a value.", "The remaining notes are on the crystal's structure and ground state.", "The crystal's relaxation moved far from the starting structure.", "The crystal lies 35 meV per atom above another structure of this formula, a measured one (COD 4000813) in space group I4_1/amd."]}, "run_times": {"this_property": ["Our DFT code, r²SCAN single point with density of states (10 atoms, 84 k-points, 756-point k-mesh for the density of states): 20 s on 16 vCPUs (AMD EPYC)."]}}